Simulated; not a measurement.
{"material": "WN on 4H-SiC(0001)", "family": "contacts to silicon carbide", "design": {"semiconductor": "4H-SiC", "face": "(0001)", "contact": "WN"}, "name": "WN on 4H-SiC(0001)", "semiconductor": "4H-SiC", "semiconductor_face": "(0001)", "contact": "WN", "contact_structure": "WC type", "contact_space_group": "P-6m2", "spin": "none, so any magnetic order is left out", "terminating_element": null, "segregated_element": null, "method": "Periodic cells of alternating semiconductor and contact, each with two interfaces and its own orientation of the contact, which takes the strain. The learned potential PET-MAD chose each cell's endings and arrangement. Our DFT code then relaxed all but the semiconductor's middle in r²SCAN (PAW, 480 eV). A barrier joins r²SCAN's Fermi level to the bulk's HSE06 band edges through the electrostatic potential in that middle, with spin–orbit coupling in the valence edge. It is the named face's, and the interface energy is the mean of that face's and the opposite one's. The interface energy is against the bulk semiconductor and the strained contact, whose strain energy is the learned potential's, at the chemical potentials given, which are in the middle of any range that is left free, and against the pure element for any added atoms. That with no reservoir has each cell at the potentials that favour it least, of those that the two crystals allow. A relaxation has settled once its forces are under 0.12 eV/Å and the next step promises under 0.03 eV, or once they are under 0.35 eV/Å and two steps have gained under 0.03 eV.", "check_against_measurements": {"summary": "This method failed its comparison with measurements on such contacts. Against 8 published barriers of cleanly laid or reacted contacts on bare 6H-SiC, it was 0.39 eV off (root mean square), and 0.18 eV too high on average. Seven more, on oxygen-covered 3C-SiC, were 0.71 eV too low. Over all 15, the difference between two contacts was 0.51 eV off, which is worse than the 0.41 eV of predicting none, and had the right sign in only 12 of 23 pairs that differ by 0.2 eV or more. Most compounds, and interface energies, are unchecked. The calculated gaps are 0.11 to 0.14 eV under the measured ones in Hara's thesis (Kyoto University). So these values are this method's, and aren't known to be a real contact's.", "properties": {}}, "notes": ["on this polar face the barrier is rough, as the potential's slope in the semiconductor's middle is followed in a straight line to the face", "every interface is clean and at 0 K; the search lets the outer 3 to 4 Å of each crystal mix, which for a reactive metal can take up most or all of the contact, as that may be only 11 Å thick", "the search is short and can miss the lowest arrangement, and the barriers have no image lowering or band bending", "the k-mesh is shifted to leave out the zone's centre, so states at a band's very edge aren't sampled; a negative barrier means that the Fermi level lies in the band, and its size is rough", "VASP supplied the band edges' small steps from the k-mesh to the true extrema, and the spin–orbit shift", "the search could add or remove outer atoms, so the element that meets the contact needn't be the one that usually ends this face"], "caution": "Some of these results are doubtful; see the notes after them.", "electron_barrier_eV": 1.3, "hole_barrier_eV": 1.84, "hse06_band_gap_eV": 3.14, "interface_energy_J_per_m2": -0.7, "interface_energy_with_no_reservoir_J_per_m2": -0.22, "values_are": "means over the cells", "cells_without_a_result": 0, "barrier_standard_error_eV": 0.19, "barrier_standard_error_is": "from the 0.27 eV by which such a contact's cells usually scatter", "chemical_potentials_against_the_elements_eV": {"Si": -0.36, "C": -0.36, "W": -0.16, "N": -0.16}, "cells": [{"contact_face": "(10-10)", "contact_strains_percent": [6.3, -6.6], "area_angstrom2": 32.8, "formula": "C36N22Si40W18", "electron_barrier_eV": 1.33, "hole_barrier_eV": 1.8, "interface_energy_J_per_m2": -1.91, "rough_electron_barrier_at_the_opposite_face_eV": 1.39, "k_mesh": [6, 6, 1], "largest_force_eV_per_angstrom": 0.187, "relaxation_settled": true, "thickest_mixed_layer_angstrom": 0.0, "contact_atoms": 40, "contact_atoms_over_3.6_angstrom_from_the_semiconductors": 24, "structure_from_the_learned_potential": {"lattice_angstrom": [[6.152, 0.0, 0.0], [-3.076, 5.327, 0.0], [-0.133, 2.265, 37.983]], "species": ["W", "W", "W", "W", "N", "N", "N", "N", "W", "W", "N", "N", "Si", "Si", "Si", "Si", "C", "C", "C", "C", "Si", "Si", "Si", "Si", "C", "C", "C", "C", "Si", "Si", "Si", "Si", "C", "C", "C", "C", "Si", "Si", "Si", "Si", "C", "C", "C", "C", "Si", "Si", "Si", "Si", "C", "C", "C", "C", "Si", "Si", "Si", "Si", "C", "C", "C", "C", "Si", "Si", "Si", "Si", "C", "C", "C", "C", "Si", "Si", "Si", "Si", "C", "C", "C", "C", "Si", "Si", "Si", "Si", "C", "C", "C", "C", "Si", "Si", "Si", "Si", "N", "N", "N", "N", "W", "W", "W", "W", "N", "N", "N", "N", "W", "W", "W", "W", "N", "N", "N", "N", "W", "W", "W", "W", "N", "N", "N", "N"], "cartesian_positions_angstrom": [[0.044, 3.024, -16.79], [1.778, 0.412, -16.2], [4.836, 0.512, -16.549], [3.347, 3.066, -16.501], [0.176, 4.757, -15.493], [1.621, 2.185, -15.382], [4.834, 2.243, -15.388], [3.272, 5.078, -15.13], [1.683, 3.973, -14.556], [0.048, 1.572, -13.974], [4.388, 0.052, -12.985], [3.079, 3.47, -12.795], [-1.314, 3.107, -12.391], [1.801, 2.281, -12.257], [2.877, 5.172, -12.22], [2.824, 0.048, -12.199], [-1.51, 2.693, -10.46], [1.539, 2.634, -10.411], [3.048, 5.304, -10.377], [3.067, 0.012, -10.327], [-0.01, 1.774, -9.792], [3.109, 1.792, -9.77], [1.514, 4.41, -9.756], [-1.543, 4.437, -9.741], [-0.004, 1.773, -7.895], [3.089, 1.788, -7.881], [1.532, 4.426, -7.875], [-1.548, 4.439, -7.865], [1.541, 0.894, -7.252], [4.616, 0.883, -7.247], [-0.007, 3.545, -7.24], [3.074, 3.551, -7.231], [-0.0, 3.55, -5.349], [1.54, 0.89, -5.357], [3.075, 3.552, -5.344], [4.615, 0.886, -5.354], [1.537, 4.439, -4.721], [3.077, 1.776, -4.723], [-1.538, 4.441, -4.723], [0.001, 1.774, -4.723], [1.538, 4.44, -2.836], [3.076, 1.776, -2.836], [-1.538, 4.44, -2.836], [0.0, 1.776, -2.836], [0.0, 0.0, -2.205], [-1.538, 2.664, -2.205], [3.076, 0.0, -2.205], [1.538, 2.664, -2.205], [0.0, 0.0, -0.312], [-1.538, 2.664, -0.312], [3.076, 0.0, -0.312], [1.538, 2.664, -0.312], [1.538, 4.44, 0.312], [3.076, 1.776, 0.312], [-1.538, 4.44, 0.312], [0.0, 1.776, 0.312], [1.538, 4.44, 2.199], [3.076, 1.776, 2.199], [-1.538, 4.44, 2.199], [0.0, 1.776, 2.199], [0.0, 3.552, 2.83], [1.538, 0.888, 2.83], [3.076, 3.552, 2.83], [4.614, 0.888, 2.83], [0.001, 3.552, 4.725], [1.538, 0.89, 4.726], [3.076, 3.554, 4.728], [4.614, 0.89, 4.727], [1.536, 4.441, 5.348], [3.076, 1.777, 5.345], [-1.535, 4.441, 5.347], [0.001, 1.778, 5.351], [3.076, 1.778, 7.234], [1.533, 4.442, 7.242], [-1.532, 4.442, 7.24], [0.002, 1.778, 7.247], [3.077, 5.319, 7.854], [4.604, 2.667, 7.862], [3.076, 0.012, 7.881], [1.549, 2.667, 7.87], [3.078, 5.31, 9.744], [4.601, 2.668, 9.756], [3.075, 0.024, 9.798], [1.554, 2.668, 9.775], [-1.531, 4.435, 10.382], [-0.005, 1.768, 10.275], [1.533, 4.447, 10.378], [3.085, 1.797, 10.478], [-1.541, 4.41, 12.125], [-0.011, 1.732, 11.992], [1.536, 4.445, 12.127], [3.106, 1.863, 12.239], [0.05, 3.294, 13.319], [1.366, 0.89, 13.281], [3.04, 3.757, 13.314], [4.77, 0.925, 13.356], [0.001, 5.259, 14.157], [1.563, 2.671, 14.5], [-1.502, 2.783, 14.593], [0.142, 0.059, 14.712], [3.781, 3.99, 16.187], [5.467, 1.441, 16.118], [0.011, 5.37, 16.061], [1.557, 2.702, 16.682], [3.577, 1.84, 16.905], [1.825, 4.903, 16.897], [-0.462, 3.565, 16.936], [1.306, 0.515, 16.969], [-1.145, 4.682, 18.603], [0.483, 2.065, 19.492], [4.329, 0.747, 18.572], [2.657, 3.346, 19.391], [4.658, 2.706, 19.353], [3.127, 5.376, 19.379], [0.698, 4.296, 19.47], [2.514, 1.146, 19.487]]}, "structure_relaxed_in_r2scan": {"lattice_angstrom": [[6.152, 0.0, 0.0], [-3.076, 5.327, 0.0], [0.289, 2.426, 37.967]], "species": ["W", "W", "W", "W", "N", "N", "N", "N", "W", "W", "N", "N", "Si", "Si", "Si", "Si", "C", "C", "C", "C", "Si", "Si", "Si", "Si", "C", "C", "C", "C", "Si", "Si", "Si", "Si", "C", "C", "C", "C", "Si", "Si", "Si", "Si", "C", "C", "C", "C", "Si", "Si", "Si", "Si", "C", "C", "C", "C", "Si", "Si", "Si", "Si", "C", "C", "C", "C", "Si", "Si", "Si", "Si", "C", "C", "C", "C", "Si", "Si", "Si", "Si", "C", "C", "C", "C", "Si", "Si", "Si", "Si", "C", "C", "C", "C", "Si", "Si", "Si", "Si", "N", "N", "N", "N", "W", "W", "W", "W", "N", "N", "N", "N", "W", "W", "W", "W", "N", "N", "N", "N", "W", "W", "W", "W", "N", "N", "N", "N"], "cartesian_positions_angstrom": [[0.044, 2.975, -16.809], [1.802, 0.34, -16.138], [4.86, 0.484, -16.573], [3.355, 2.963, -16.536], [0.197, 4.708, -15.433], [1.63, 2.146, -15.364], [4.849, 2.191, -15.375], [3.255, 5.096, -15.105], [1.708, 3.924, -14.549], [0.064, 1.597, -13.944], [4.411, 0.092, -12.996], [3.062, 3.465, -12.783], [-1.327, 3.111, -12.379], [1.768, 2.294, -12.237], [2.888, 5.184, -12.219], [2.847, 0.061, -12.212], [-1.503, 2.694, -10.456], [1.546, 2.628, -10.394], [3.049, 5.301, -10.372], [3.074, 0.011, -10.331], [-0.006, 1.77, -9.791], [3.115, 1.791, -9.77], [1.519, 4.407, -9.756], [-1.54, 4.438, -9.744], [-0.004, 1.774, -7.888], [3.093, 1.789, -7.877], [1.532, 4.426, -7.869], [-1.544, 4.441, -7.865], [1.544, 0.895, -7.254], [4.615, 0.883, -7.246], [-0.006, 3.547, -7.239], [3.076, 3.553, -7.233], [-0.001, 3.548, -5.345], [1.539, 0.892, -5.355], [3.075, 3.553, -5.344], [4.616, 0.885, -5.35], [1.538, 4.438, -4.723], [3.077, 1.776, -4.726], [-1.539, 4.442, -4.726], [0.001, 1.774, -4.724], [1.538, 4.44, -2.836], [3.076, 1.776, -2.836], [-1.538, 4.44, -2.836], [0.0, 1.776, -2.836], [0.0, 0.0, -2.205], [-1.538, 2.664, -2.205], [3.076, 0.0, -2.205], [1.538, 2.664, -2.205], [0.0, 0.0, -0.312], [-1.538, 2.664, -0.312], [3.076, 0.0, -0.312], [1.538, 2.664, -0.312], [1.538, 4.44, 0.312], [3.076, 1.776, 0.312], [-1.538, 4.44, 0.312], [0.0, 1.776, 0.312], [1.538, 4.44, 2.199], [3.076, 1.776, 2.199], [-1.538, 4.44, 2.199], [0.0, 1.776, 2.199], [0.0, 3.552, 2.83], [1.538, 0.888, 2.83], [3.076, 3.552, 2.83], [4.614, 0.888, 2.83], [0.002, 3.551, 4.725], [1.539, 0.89, 4.722], [3.078, 3.55, 4.728], [4.616, 0.89, 4.725], [1.537, 4.442, 5.349], [3.076, 1.772, 5.351], [-1.535, 4.443, 5.346], [0.002, 1.776, 5.351], [3.08, 1.773, 7.239], [1.537, 4.443, 7.238], [-1.534, 4.438, 7.231], [-0.0, 1.78, 7.242], [3.084, 5.322, 7.859], [4.606, 2.672, 7.871], [3.071, -0.002, 7.884], [1.548, 2.668, 7.86], [3.089, 5.32, 9.747], [4.602, 2.673, 9.758], [3.07, -0.006, 9.799], [1.558, 2.672, 9.754], [-1.548, 4.428, 10.461], [-0.0, 1.782, 10.268], [1.553, 4.45, 10.361], [3.084, 1.772, 10.403], [-1.592, 4.37, 12.214], [-0.014, 1.822, 11.983], [1.578, 4.446, 12.115], [3.089, 1.776, 12.17], [0.16, 3.389, 13.268], [1.341, 0.912, 13.252], [2.798, 3.378, 13.379], [4.814, 0.892, 13.33], [-0.024, 5.342, 14.162], [1.452, 2.351, 14.735], [-1.438, 2.723, 14.508], [0.204, -0.224, 14.552], [4.038, 3.928, 16.234], [5.817, 1.405, 15.754], [0.408, 5.355, 15.99], [1.85, 2.767, 16.709], [4.056, 1.821, 16.832], [2.22, 4.963, 16.886], [-0.092, 3.608, 16.845], [1.706, 0.539, 16.812], [-0.724, 4.758, 18.525], [0.951, 2.158, 19.458], [4.774, 0.823, 18.531], [3.119, 3.432, 19.44], [5.119, 2.802, 19.338], [3.576, 5.466, 19.342], [1.113, 4.404, 19.417], [2.967, 1.203, 19.399]]}}, {"contact_face": "(10-11)", "contact_strains_percent": [1.0, -0.3], "area_angstrom2": 65.5, "formula": "C72N43Si80W37", "electron_barrier_eV": 1.27, "hole_barrier_eV": 1.87, "interface_energy_J_per_m2": 0.52, "rough_electron_barrier_at_the_opposite_face_eV": 1.44, "k_mesh": [4, 4, 1], "largest_force_eV_per_angstrom": 0.112, "relaxation_settled": true, "thickest_mixed_layer_angstrom": 0.0, "contact_atoms": 80, "contact_atoms_over_3.6_angstrom_from_the_semiconductors": 60, "structure_from_the_learned_potential": {"lattice_angstrom": [[-1.538, 7.991, 0.0], [-7.689, -2.664, 0.0], [2.033, 0.531, 37.579]], "species": ["N", "N", "N", "N", "N", "N", "W", "W", "W", "W", "W", "W", "N", "N", "N", "N", "N", "N", "W", "W", "W", "W", "N", "Si", "Si", "Si", "Si", "Si", "Si", "Si", "Si", "C", "C", "C", "C", "C", "C", "C", "C", "Si", "Si", "Si", "Si", "Si", "Si", "Si", "Si", "C", "C", "C", "C", "C", "C", "C", "C", "Si", "Si", "Si", "Si", "Si", "Si", "Si", "Si", "C", "C", "C", "C", "C", "C", "C", "C", "Si", "Si", "Si", "Si", "Si", "Si", "Si", "Si", "C", "C", "C", "C", "C", "C", "C", "C", "Si", "Si", "Si", "Si", "Si", "Si", "Si", "Si", "C", "C", "C", "C", "C", "C", "C", "C", "Si", "Si", "Si", "Si", "Si", "Si", "Si", "Si", "C", "C", "C", "C", "C", "C", "C", "C", "Si", "Si", "Si", "Si", "Si", "Si", "Si", "Si", "C", "C", "C", "C", "C", "C", "C", "C", "Si", "Si", "Si", "Si", "Si", "Si", "Si", "Si", "C", "C", "C", "C", "C", "C", "C", "C", "Si", "Si", "Si", "Si", "Si", "Si", "Si", "Si", "C", "C", "C", "C", "C", "C", "C", "C", "Si", "Si", "Si", "Si", "Si", "Si", "Si", "Si", "N", "N", "N", "N", "N", "N", "W", "W", "W", "N", "N", "N", "N", "N", "N", "W", "W", "W", "W", "W", "W", "N", "N", "N", "N", "N", "N", "W", "W", "W", "W", "W", "W", "N", "N", "N", "N", "N", "N", "W", "W", "W", "W", "W", "W", "N", "N", "N", "N", "N", "N", "W", "W", "W", "W", "W", "W"], "cartesian_positions_angstrom": [[-2.102, -0.413, -16.351], [-7.734, 0.502, -16.354], [-5.686, 4.008, -16.334], [-5.938, -1.728, -16.362], [-1.803, 5.402, -16.323], [-3.89, 1.787, -16.29], [-5.593, 0.385, -16.024], [-1.492, 7.587, -16.0], [-3.528, 3.948, -15.954], [-1.731, 1.729, -15.952], [-7.317, 2.716, -15.907], [-5.226, 6.205, -15.876], [-3.899, 5.392, -14.647], [-6.077, 1.741, -14.592], [-0.351, 1.101, -14.577], [-4.402, -0.436, -14.557], [-8.004, 4.169, -14.545], [-2.337, 3.077, -14.509], [-1.906, 5.53, -14.111], [-7.771, 0.553, -14.095], [-5.988, -1.735, -14.014], [-3.932, 1.607, -14.021], [-2.829, 7.027, -12.765], [-2.644, 0.203, -12.367], [-5.953, 0.242, -12.322], [-7.548, 2.46, -12.289], [-5.882, 5.22, -12.291], [-0.047, 0.21, -12.211], [-1.449, 2.277, -12.203], [-5.056, 2.84, -12.207], [-3.456, 5.413, -12.187], [-3.029, 0.008, -10.48], [-6.126, 0.017, -10.433], [-7.723, 2.613, -10.402], [-6.152, 5.306, -10.401], [-1.55, 2.658, -10.374], [-4.653, 2.688, -10.359], [-9.195, 5.326, -10.345], [-3.11, 5.324, -10.337], [-4.587, -0.892, -9.836], [-3.099, 1.779, -9.788], [-7.678, 4.414, -9.783], [-1.569, 4.428, -9.775], [-7.667, -0.879, -9.762], [-3.059, 7.108, -9.75], [-6.166, 1.769, -9.735], [-4.636, 4.442, -9.702], [-4.602, -0.886, -7.921], [-3.084, 1.772, -7.893], [-7.684, 4.425, -7.887], [-1.546, 4.434, -7.88], [-7.68, -0.879, -7.877], [-3.076, 7.11, -7.874], [-6.16, 1.77, -7.862], [-4.622, 4.438, -7.839], [-6.14, -1.78, -7.262], [-4.614, 0.88, -7.25], [-1.537, 0.894, -7.249], [-1.537, 6.212, -7.245], [-4.615, 6.222, -7.24], [-3.079, 3.546, -7.236], [-7.696, 0.888, -7.233], [-6.156, 3.545, -7.224], [-1.537, 0.89, -5.355], [-3.076, 3.548, -5.346], [-6.147, -1.776, -5.362], [-7.691, 0.888, -5.345], [-1.538, 6.215, -5.352], [-4.615, 6.218, -5.349], [-4.613, 0.884, -5.355], [-6.154, 3.549, -5.34], [-7.687, -0.89, -4.726], [-1.539, 4.439, -4.722], [-4.614, -0.889, -4.723], [-6.151, 1.773, -4.722], [-7.691, 4.44, -4.724], [-3.076, 7.105, -4.725], [-3.076, 1.773, -4.723], [-4.615, 4.44, -4.723], [-7.69, -0.888, -2.836], [-1.538, 4.44, -2.836], [-4.614, -0.888, -2.836], [-6.152, 1.776, -2.836], [-7.69, 4.44, -2.836], [-3.076, 7.103, -2.836], [-3.076, 1.776, -2.836], [-4.614, 4.44, -2.836], [-6.152, 0.0, -2.205], [-7.69, 2.664, -2.205], [-3.076, 0.0, -2.205], [-4.614, 2.664, -2.205], [-6.152, 5.327, -2.205], [0.0, 0.0, -2.205], [-1.538, 2.664, -2.205], [-3.076, 5.327, -2.205], [-6.152, 0.0, -0.312], [-7.69, 2.664, -0.312], [-3.076, 0.0, -0.312], [-4.614, 2.664, -0.312], [-6.152, 5.327, -0.312], [0.0, 0.0, -0.312], [-1.538, 2.664, -0.312], [-3.076, 5.327, -0.312], [-7.69, -0.888, 0.312], [-1.538, 4.44, 0.312], [-4.614, -0.888, 0.312], [-6.152, 1.776, 0.312], [-7.69, 4.44, 0.312], [-3.076, 7.103, 0.312], [-3.076, 1.776, 0.312], [-4.614, 4.44, 0.312], [-7.69, -0.888, 2.199], [-1.538, 4.44, 2.199], [-4.614, -0.888, 2.199], [-6.152, 1.776, 2.199], [-7.69, 4.44, 2.199], [-3.076, 7.103, 2.199], [-3.076, 1.776, 2.199], [-4.614, 4.44, 2.199], [-1.538, 0.888, 2.83], [-3.076, 3.552, 2.83], [-6.152, -1.776, 2.83], [-7.69, 0.888, 2.83], [-1.538, 6.215, 2.83], [-4.614, 6.215, 2.83], [-4.614, 0.888, 2.83], [-6.152, 3.552, 2.83], [-1.533, 0.895, 4.721], [-3.078, 3.564, 4.729], [-6.15, -1.786, 4.729], [-7.685, 0.89, 4.728], [-1.526, 6.22, 4.724], [-4.62, 6.219, 4.734], [-4.622, 0.886, 4.739], [-6.147, 3.546, 4.742], [-7.677, -0.885, 5.337], [-1.53, 4.448, 5.336], [-4.63, -0.894, 5.354], [-6.158, 1.773, 5.374], [-7.677, 4.434, 5.365], [-3.068, 7.105, 5.32], [-3.077, 1.784, 5.322], [-4.62, 4.446, 5.36], [-3.062, 7.102, 7.196], [-3.07, 1.781, 7.202], [-1.526, 4.451, 7.222], [-7.667, -0.878, 7.225], [-7.672, 4.434, 7.286], [-4.623, 4.446, 7.279], [-4.649, -0.896, 7.269], [-6.167, 1.774, 7.305], [-3.083, -0.015, 7.766], [-1.513, 2.674, 7.804], [-7.682, -2.648, 7.832], [-3.056, 5.332, 7.835], [-4.605, 2.65, 7.852], [-6.156, 5.34, 7.938], [-7.717, 2.665, 7.939], [-6.17, 0.006, 7.954], [-3.09, -0.022, 9.602], [-1.485, 2.675, 9.662], [-0.004, 0.037, 9.689], [-3.042, 5.336, 9.73], [-4.596, 2.643, 9.767], [-7.784, 2.679, 9.902], [-6.203, 0.05, 9.956], [-6.17, 5.389, 9.973], [-2.949, 1.721, 10.158], [-3.072, 7.13, 10.25], [-4.531, 4.439, 10.28], [-7.796, 4.495, 10.455], [-7.763, -0.923, 10.466], [-6.198, 1.894, 10.476], [-1.648, 4.344, 10.481], [-4.573, -0.679, 10.526], [-2.26, 3.854, 12.072], [-4.235, 0.285, 12.095], [-0.538, 1.433, 12.104], [-5.954, 2.547, 12.112], [-7.714, 4.748, 12.144], [-4.254, 6.148, 12.237], [-3.893, 2.437, 12.285], [-2.169, 0.135, 12.412], [-5.729, 4.702, 12.384], [-2.639, 1.758, 13.883], [-4.413, 3.941, 13.903], [-2.382, 7.469, 13.957], [-6.221, 6.144, 13.998], [-8.272, 2.568, 13.983], [-6.507, 0.332, 13.987], [-2.223, 3.892, 14.011], [-0.451, 1.613, 14.051], [-7.979, 4.639, 14.108], [-6.21, 2.402, 14.135], [-4.447, 0.227, 14.148], [-4.11, 6.057, 14.208], [-3.032, -0.445, 15.732], [-4.853, 1.719, 15.69], [-6.892, -1.855, 15.684], [-6.626, 3.914, 15.713], [-0.989, 3.054, 15.684], [-2.775, 5.278, 15.703], [-6.532, 0.311, 16.031], [-8.314, 2.548, 16.031], [-2.675, 1.692, 15.995], [-2.413, 7.457, 16.031], [-4.469, 3.864, 16.016], [-6.27, 6.067, 16.044], [-5.212, -0.44, 17.557], [-7.002, 1.779, 17.576], [-1.363, 0.903, 17.562], [-8.792, 4.006, 17.568], [-3.159, 3.12, 17.557], [-4.937, 5.34, 17.573], [-0.998, 3.052, 17.889], [-2.787, 5.284, 17.869], [-4.836, 1.738, 17.865], [-3.041, -0.488, 17.868], [-6.608, 3.944, 17.886], [-6.895, -1.831, 17.88], [-7.373, -0.369, 19.439], [-1.464, 4.521, 19.438], [-3.5, 0.988, 19.42], [-3.256, 6.731, 19.432], [-5.301, 3.202, 19.459], [-7.089, 5.424, 19.42], [-3.154, 3.138, 19.736], [-4.918, 5.359, 19.747], [-7.002, 1.794, 19.757], [-5.216, -0.418, 19.71], [-8.787, 4.014, 19.737], [-1.349, 0.881, 19.735]]}, "structure_relaxed_in_r2scan": {"lattice_angstrom": [[-1.538, 7.991, 0.0], [-7.689, -2.664, 0.0], [2.179, 0.427, 37.675]], "species": ["N", "N", "N", "N", "N", "N", "W", "W", "W", "W", "W", "W", "N", "N", "N", "N", "N", "N", "W", "W", "W", "W", "N", "Si", "Si", "Si", "Si", "Si", "Si", "Si", "Si", "C", "C", "C", "C", "C", "C", "C", "C", "Si", "Si", "Si", "Si", "Si", "Si", "Si", "Si", "C", "C", "C", "C", "C", "C", "C", "C", "Si", "Si", "Si", "Si", "Si", "Si", "Si", "Si", "C", "C", "C", "C", "C", "C", "C", "C", "Si", "Si", "Si", "Si", "Si", "Si", "Si", "Si", "C", "C", "C", "C", "C", "C", "C", "C", "Si", "Si", "Si", "Si", "Si", "Si", "Si", "Si", "C", "C", "C", "C", "C", "C", "C", "C", "Si", "Si", "Si", "Si", "Si", "Si", "Si", "Si", "C", "C", "C", "C", "C", "C", "C", "C", "Si", "Si", "Si", "Si", "Si", "Si", "Si", "Si", "C", "C", "C", "C", "C", "C", "C", "C", "Si", "Si", "Si", "Si", "Si", "Si", "Si", "Si", "C", "C", "C", "C", "C", "C", "C", "C", "Si", "Si", "Si", "Si", "Si", "Si", "Si", "Si", "C", "C", "C", "C", "C", "C", "C", "C", "Si", "Si", "Si", "Si", "Si", "Si", "Si", "Si", "N", "N", "N", "N", "N", "N", "W", "W", "W", "N", "N", "N", "N", "N", "N", "W", "W", "W", "W", "W", "W", "N", "N", "N", "N", "N", "N", "W", "W", "W", "W", "W", "W", "N", "N", "N", "N", "N", "N", "W", "W", "W", "W", "W", "W", "N", "N", "N", "N", "N", "N", "W", "W", "W", "W", "W", "W"], "cartesian_positions_angstrom": [[-2.112, -0.486, -16.318], [-7.746, 0.421, -16.341], [-5.677, 3.935, -16.31], [-5.915, -1.8, -16.329], [-1.809, 5.302, -16.307], [-3.882, 1.721, -16.241], [-5.617, 0.302, -15.999], [-1.501, 7.502, -15.992], [-3.528, 3.883, -15.913], [-1.746, 1.656, -15.949], [-7.319, 2.648, -15.873], [-5.231, 6.145, -15.869], [-3.89, 5.35, -14.646], [-6.09, 1.664, -14.586], [-0.334, 1.034, -14.57], [-4.421, -0.487, -14.574], [-7.984, 4.078, -14.55], [-2.318, 3.007, -14.482], [-1.89, 5.453, -14.102], [-7.774, 0.472, -14.135], [-5.97, -1.806, -14.064], [-3.925, 1.565, -13.988], [-2.788, 7.031, -12.755], [-2.766, -0.01, -12.36], [-5.927, 0.205, -12.337], [-7.56, 2.364, -12.278], [-5.795, 5.364, -12.286], [-0.063, 0.25, -12.219], [-1.494, 2.202, -12.226], [-5.11, 2.904, -12.239], [-3.391, 5.428, -12.15], [-3.03, 0.003, -10.445], [-6.114, 0.017, -10.434], [-7.721, 2.612, -10.396], [-6.133, 5.325, -10.39], [-1.566, 2.657, -10.398], [-4.665, 2.698, -10.372], [-9.194, 5.33, -10.351], [-3.104, 5.33, -10.314], [-4.583, -0.89, -9.803], [-3.111, 1.78, -9.801], [-7.671, 4.422, -9.803], [-1.567, 4.426, -9.777], [-7.669, -0.878, -9.773], [-3.054, 7.117, -9.739], [-6.162, 1.775, -9.739], [-4.635, 4.442, -9.697], [-4.606, -0.885, -7.896], [-3.086, 1.776, -7.894], [-7.679, 4.425, -7.893], [-1.546, 4.43, -7.878], [-7.683, -0.875, -7.884], [-3.073, 7.109, -7.862], [-6.157, 1.768, -7.858], [-4.62, 4.442, -7.831], [-6.146, -1.782, -7.264], [-4.613, 0.884, -7.247], [-1.539, 0.896, -7.254], [-1.533, 6.211, -7.251], [-4.614, 6.223, -7.235], [-3.079, 3.547, -7.238], [-7.696, 0.89, -7.237], [-6.156, 3.546, -7.229], [-1.538, 0.892, -5.355], [-3.076, 3.55, -5.345], [-6.15, -1.78, -5.359], [-7.692, 0.888, -5.345], [-1.537, 6.213, -5.353], [-4.615, 6.22, -5.343], [-4.611, 0.886, -5.35], [-6.154, 3.547, -5.339], [-7.689, -0.888, -4.728], [-1.539, 4.438, -4.724], [-4.616, -0.888, -4.725], [-6.151, 1.772, -4.723], [-7.69, 4.437, -4.725], [-3.074, 7.105, -4.728], [-3.075, 1.776, -4.724], [-4.615, 4.44, -4.724], [-7.69, -0.888, -2.836], [-1.538, 4.44, -2.836], [-4.614, -0.888, -2.836], [-6.152, 1.776, -2.836], [-7.69, 4.44, -2.836], [-3.076, 7.103, -2.836], [-3.076, 1.776, -2.836], [-4.614, 4.44, -2.836], [-6.152, 0.0, -2.205], [-7.69, 2.664, -2.205], [-3.076, 0.0, -2.205], [-4.614, 2.664, -2.205], [-6.152, 5.327, -2.205], [0.0, 0.0, -2.205], [-1.538, 2.664, -2.205], [-3.076, 5.327, -2.205], [-6.152, 0.0, -0.312], [-7.69, 2.664, -0.312], [-3.076, 0.0, -0.312], [-4.614, 2.664, -0.312], [-6.152, 5.327, -0.312], [0.0, 0.0, -0.312], [-1.538, 2.664, -0.312], [-3.076, 5.327, -0.312], [-7.69, -0.888, 0.312], [-1.538, 4.44, 0.312], [-4.614, -0.888, 0.312], [-6.152, 1.776, 0.312], [-7.69, 4.44, 0.312], [-3.076, 7.103, 0.312], [-3.076, 1.776, 0.312], [-4.614, 4.44, 0.312], [-7.69, -0.888, 2.199], [-1.538, 4.44, 2.199], [-4.614, -0.888, 2.199], [-6.152, 1.776, 2.199], [-7.69, 4.44, 2.199], [-3.076, 7.103, 2.199], [-3.076, 1.776, 2.199], [-4.614, 4.44, 2.199], [-1.538, 0.888, 2.83], [-3.076, 3.552, 2.83], [-6.152, -1.776, 2.83], [-7.69, 0.888, 2.83], [-1.538, 6.215, 2.83], [-4.614, 6.215, 2.83], [-4.614, 0.888, 2.83], [-6.152, 3.552, 2.83], [-1.529, 0.889, 4.72], [-3.078, 3.564, 4.721], [-6.151, -1.79, 4.729], [-7.694, 0.881, 4.719], [-1.528, 6.214, 4.727], [-4.619, 6.224, 4.724], [-4.62, 0.89, 4.728], [-6.149, 3.543, 4.733], [-7.678, -0.89, 5.352], [-1.532, 4.441, 5.348], [-4.63, -0.888, 5.351], [-6.17, 1.762, 5.359], [-7.677, 4.427, 5.372], [-3.068, 7.102, 5.337], [-3.07, 1.782, 5.321], [-4.62, 4.454, 5.345], [-3.063, 7.1, 7.217], [-3.067, 1.786, 7.185], [-1.528, 4.437, 7.235], [-7.67, -0.889, 7.246], [-7.669, 4.424, 7.288], [-4.625, 4.465, 7.232], [-4.639, -0.881, 7.25], [-6.19, 1.76, 7.258], [-3.081, 0.003, 7.79], [-1.519, 2.661, 7.848], [-7.672, -2.662, 7.864], [-3.058, 5.317, 7.85], [-4.634, 2.661, 7.77], [-6.151, 5.359, 7.921], [-7.714, 2.65, 7.955], [-6.162, 0.006, 7.958], [-3.094, 0.011, 9.63], [-1.516, 2.647, 9.713], [0.021, 0.002, 9.728], [-3.06, 5.307, 9.745], [-4.667, 2.663, 9.592], [-7.755, 2.655, 9.94], [-6.189, 0.037, 9.989], [-6.166, 5.419, 9.902], [-3.088, 1.791, 10.197], [-3.081, 7.117, 10.259], [-4.583, 4.39, 10.258], [-7.733, 4.473, 10.486], [-7.762, -0.957, 10.512], [-6.141, 1.879, 10.477], [-1.646, 4.315, 10.535], [-4.553, -0.718, 10.523], [-2.137, 3.741, 12.188], [-4.081, 0.088, 12.206], [-0.434, 1.288, 12.179], [-5.76, 2.391, 12.15], [-7.539, 4.574, 12.212], [-4.032, 5.954, 12.366], [-3.708, 2.216, 12.519], [-2.009, -0.028, 12.527], [-5.526, 4.526, 12.49], [-2.448, 1.57, 14.015], [-4.29, 3.73, 13.975], [-2.232, 7.304, 14.043], [-6.111, 6.002, 14.091], [-8.124, 2.405, 14.08], [-6.336, 0.187, 14.1], [-2.051, 3.733, 14.112], [-0.281, 1.446, 14.154], [-7.82, 4.482, 14.146], [-6.038, 2.262, 14.2], [-4.27, 0.062, 14.253], [-3.975, 5.883, 14.316], [-2.881, -0.621, 15.83], [-4.708, 1.56, 15.808], [-6.743, -2.015, 15.8], [-6.51, 3.75, 15.747], [-0.82, 2.899, 15.806], [-2.616, 5.106, 15.807], [-6.357, 0.164, 16.141], [-8.155, 2.391, 16.125], [-2.504, 1.53, 16.094], [-2.255, 7.311, 16.109], [-4.309, 3.706, 16.097], [-6.128, 5.883, 16.133], [-5.066, -0.636, 17.657], [-6.873, 1.608, 17.689], [-1.242, 0.732, 17.662], [-8.656, 3.839, 17.669], [-3.0, 2.962, 17.658], [-4.806, 5.139, 17.659], [-0.84, 2.89, 17.983], [-2.673, 5.104, 17.988], [-4.715, 1.592, 18.021], [-2.888, -0.701, 17.968], [-6.432, 3.768, 17.996], [-6.788, -1.992, 17.988], [-7.229, -0.545, 19.542], [-1.3, 4.366, 19.559], [-3.324, 0.823, 19.528], [-3.086, 6.559, 19.588], [-5.146, 3.044, 19.595], [-6.938, 5.257, 19.525], [-2.987, 2.97, 19.852], [-4.757, 5.189, 19.863], [-6.853, 1.615, 19.886], [-5.063, -0.608, 19.82], [-8.648, 3.832, 19.84], [-1.205, 0.687, 19.844]]}}], "notes_on_the_results": {"notes": ["a negative interface energy may mean that the two crystals gain by reacting, or may come from where a free chemical potential was put in its range. The barrier is that of the arrangements found, and another search could give a different one", "the search could add or remove atoms at the chemical potentials given, as if from a reservoir, and the interface energy includes what that gained; had the two crystals been their only source, with pure elements left over, the same cells would give −0.22 J/m², or less if those elements reacted in turn"]}, "run_times": ["structure search with the learned potential PET-MAD, 7 runs (88 to 232 atoms): 354 to 1,176 s each on 16 vCPUs (AMD EPYC, Intel Xeon).", "r²SCAN relaxation in our DFT code, 2 runs (116 to 232 atoms): 509 to 644 s each on 16 vCPUs (AMD EPYC).", "r²SCAN single point in our DFT code (116 atoms): 233 s on 16 vCPUs (AMD EPYC).", "r²SCAN single point in our DFT code (232 atoms): 549 s on 16 vCPUs (AMD EPYC)."]}